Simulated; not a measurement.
{"formula": "MgSiO3", "space_group": "P2_1/c", "property": "point defect", "of": {"defect": "Li on Mg's site", "site": ["Mg", "4e", 0.2441, 0.0127, 0.4573]}, "method": {"name": "DD-RSH-CAM supercell at one k-point, with the atoms relaxed from where r²SCAN left them after a search in PBEsol, and corrected for its size, with r²SCAN's changes of energy in a larger supercell of 160 atoms", "program": "VASP 6.6.1, with our DFT code for the band gap and the permittivities, and pydefect 0.10.1 for the correction", "known_error": "Four deep acceptors' levels were 0.4 to 1.2 eV deeper than measured; those tests had no larger supercell and no relaxation in the hybrid."}, "notes": ["Each charge's spin was chosen at a k-point that splits degenerate levels, and in PBEsol unless another came close there, so a higher one may be the true one. Only the nearest neighbours are listed, so longer bonds may be left out. An element's sites are numbered in the order in which the structure lists them.", "In our tests on nine oxides of Zn, Cd or main-group metals, DD-RSH-CAM's gap was always wider than the measured one, by 0.7 eV on average. So this gap may be too wide, and levels may lie nearer one edge or both than is given.", "The remaining notes are on the crystal's structure and ground state.", "The gap in r²SCAN is typically 20 to 30% too narrow, by our tests."], "caution": "Some of these results are doubtful; see the notes after them.", "values": {"host_band_gap_eV": 9.31, "stable_charges": [1, 0, -1], "further_charges_may_be_stable": true, "transition_levels": [{"charges": "+1/0", "above_valence_band_eV": 2.29, "below_conduction_band_eV": 7.03}, {"charges": "0/-1", "above_valence_band_eV": 3.03, "below_conduction_band_eV": 6.28}], "capture_of_a_carrier": {"charge_before": 0, "captures": "electron", "zero_phonon_line_eV": 6.28, "relaxation_energy_eV": 1.7, "mean_phonon_energy_meV": 86, "huang_rhys_factor": 19.7, "classical_barrier_to_nonradiative_capture_eV": 3.09, "emission_peak_if_radiative_eV": 4.58, "emission_width_at_300_K_eV": 0.93}}, "structure": {"cell": {"a": 9.375, "b": 8.81, "c": 5.166, "beta": 103.28}, "sites": [["Mg", "4e", 0.2441, 0.0127, 0.4573], ["Mg", "4e", 0.2489, 0.6536, 0.4652], ["Si", "4e", 0.0536, 0.1629, 0.825], ["Si", "4e", 0.4567, 0.159, 0.2527], ["O", "4e", 0.1057, 0.193, 0.1543], ["O", "4e", 0.1239, 0.6604, 0.7474], ["O", "4e", 0.1344, 0.0176, 0.7447], ["O", "4e", 0.3665, 0.6604, 0.1797], ["O", "4e", 0.3769, 0.5009, 0.6979], ["O", "4e", 0.3938, 0.2185, 0.5115]], "relaxed_in": "r²SCAN", "starting_structure": "a measured one from the Crystallography Open Database"}, "ground_state": {"method": "r²SCAN", "program": "our DFT code", "energy_above_hull_meV_per_atom": 0, "magnetic_order": "none"}, "notes_on_the_results": {"notes": ["Charges from +1 to −1 were calculated, in a supercell of 80 atoms whose images lie 9.6 Å apart. There, at one mean-value k-point, away from Γ, VASP relaxed 53 defect structures with PBEsol, and then, with r²SCAN, the best at each charge that the defect held. A relaxation stops, often at its first step in the second functional, once it is predicted to gain under 4 meV more in the first or 8 meV in the second, and that gain is counted. One that runs out of steps may have up to 50 meV left. The size correction (after Kumagai and Oba) uses a static permittivity of 6.0 to 7.5 by axis. Each of two sites of Mg had its own search through the charges. The numbers here are for the site Mg1, on which the defect costs least in r²SCAN, to within 0.05 eV, at a charge of 0.", "VASP then relaxed the perfect cell and four of the defect's structures in DD-RSH-CAM, on the same lattice. The perfect cell's atoms moved by up to 0.10 Å, which gained 0.49 eV, and the defect's structures were given the same moves beforehand. The valence-band top is the perfect cell's highest level, moved by r²SCAN's step from its k-point to the true top. The gap of 9.31 eV is DD-RSH-CAM's by our DFT code on r²SCAN's structure, plus the 0.14 eV by which relaxing widened it at the cell's k-point. DD-RSH-CAM's share of exact exchange falls from 100% at short range to 37% at long range, which is the inverse of the crystal's electronic permittivity, and is half way between at 0.3 Å.", "With r²SCAN, VASP also relaxed the states that are stable or nearly so in a larger supercell, of 160 atoms whose images lie 12.3 Å apart, and corrected them likewise. That changed their energies by +0.01 eV at 0 and 0.00 eV at −1. DD-RSH-CAM wasn't run in that cell, and its energies at those charges are given the same changes.", "As the Fermi level rises through the gap, the defect's charge goes from +1 to 0, then −1. (+1/0) lies 2.29 eV above the valence-band top and 7.03 eV below the conduction-band bottom. (0/−1) lies 3.03 eV above the valence-band top and 6.28 eV below the conduction-band bottom.", "Counting from the valence-band top, the study from r²SCAN's energies, in HSE06's gap of 6.7 eV, has (0/−1) at 2.06 eV. That puts (0/−1) 4.66 eV below HSE06's conduction-band bottom. That study's energy at a charge of 0 isn't plain r²SCAN's, whose self-interaction tends to spread a carrier. The trapped hole's energy is taken from its orbital, as calculated in the same structure without that carrier.", "At a charge of −1, it has 4 O at 1.99 to 2.09 Å, where Mg had 5 O at 1.98 to 2.35 Å (of which 1 O is now 2.56 Å away). At a charge of 0, with one unpaired electron and 88% of the atoms' spin on one O, it has 4 O at 1.91 to 2.26 Å, where Mg had 5 O at 1.98 to 2.35 Å (of which 1 O is now 2.68 Å away). At a charge of +1, with two unpaired electrons and 88% of the atoms' spin on two O, it has 4 O at 1.93 to 2.15 Å, where Mg had 5 O at 1.98 to 2.35 Å (of which 1 O is now 2.59 Å away).", "The defect's own relaxation in DD-RSH-CAM gained 0.62 eV at +1, 0.77 eV at 0 and 0.02 eV at −1. With self-interaction taken out, the study in r²SCAN traps a hole 2.06 eV from the valence-band top, at a charge of 0. Methods can differ by half an eV or more on such a carrier, even on one structure.", "At a charge of 0 the defect can capture an electron from the conduction-band bottom, which frees 6.28 eV. The atoms then move, by 2.0 amu^½ Å in mass-weighted distance, and give 1.70 eV to phonons, so the emission peaks at 4.58 eV. Of that relaxation, 0.43 eV is the correction for the cell's size, mostly for the ions' polarisation beyond it. The motion and its forces are only those within the cell. By the forces that set off that motion, the phonons' mean energy is 86 meV, and so the Huang–Rhys factor is 20. That makes the band 0.90 eV wide at half its height in the cold, and 0.93 eV at 300 K. The two states' parabolas cross 3.1 eV up, which is the classical barrier to capture without light. Any error in DD-RSH-CAM's gap passes into these energies. Stiff modes rule the phonons' mean energy, so the Huang–Rhys factor is a lower bound. This hybrid's light wasn't checked against measurement.", "The levels on the other site are only for information, and are from r²SCAN's energies in the first supercell, counted from HSE06's valence-band top. On Mg2 it costs 0.45 eV more in mid-gap, and has (0/−1) at 2.05 eV.", "No starting structure put a second hole into the first one's distortion, so a state with two may lie lower than any here, which would deepen its level or add one."]}, "run_times": {"this_property": ["Our DFT code, r²SCAN DFPT permittivity and Born charges with their ground state (40 atoms, 24 k-points, further k-points of its own for the field's response): 18 s on 16 vCPUs (AMD EPYC).", "Our DFT code, RPA@r²SCAN dielectric matrix at one q-point with its ground state (40 atoms, 2 k-points, 1,732 empty bands, 150 eV screening cutoff): 1.9 min on 16 vCPUs (Intel Xeon).", "Our DFT code, DD-RSH-CAM single point (40 atoms, 16 k-points): 2.8 min on 16 vCPUs (Intel Xeon).", "Our DFT code, DD-RSH-CAM's screened stand-in single point with band energies (40 atoms, 16 k-points, bands at 4 k-points): 5.3 min on 16 vCPUs (Intel Xeon).", "Our DFT code, r²SCAN single point (40 atoms, 24 k-points): 24 s on 4 vCPUs (Intel Xeon 6975P-C).", "Our DFT code, HSE06 single point with band energies (40 atoms, 16 k-points, bands at 4 k-points): 3.5 min on 16 vCPUs (AMD EPYC).", "Our DFT code, r²SCAN single point with band energies (40 atoms, 54 k-points, bands at 4 k-points): 43 s on 4 vCPUs (AMD EPYC 7R13).", "Our DFT code, r²SCAN DFPT Γ-point phonons, permittivity and Born charges with their ground state (40 atoms, 24 k-points, further k-points of its own for the field's response): 2.1 min on 16 vCPUs (AMD EPYC).", "pydefect, finite-size charge corrections, 71 runs: 1 to 4 s each on 4 vCPUs, summing to 2.6 min.", "Its runs, timed or not, include those on the perfect crystal, and the semilocal search for the defect's structures."]}}